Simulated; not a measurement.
{"step": "CNH* → CN* + H*", "face": "Ru(0001)", "about": "Part of a network of reactions for the thermal atomic layer deposition of Ru on itself. The slab was cut from the crystal at rev-vdW-DF2's lattice (a = 2.711, c = 4.276 Å), and is 6.4 Å thick, with its lowest 50% of atoms held. In rev-vdW-DF2's tests of this slab with Cl, CO and an adatom, a finer k-mesh than the energies' moved an energy of adsorption by up to 0.01 eV (0.5%), a wider cell (where the site was the same) by 0.01 eV (0.6%), and more held layers by 0.07 eV (3.3%), where the percentages are of those energies' mean size.", "method": "Plane-wave PAW DFT in our DFT code. rev-vdW-DF2 made the structures and vibrations, from starts that learned potentials proposed, and r²SCAN+rVV10, optB88-vdW and RPBE are single points on those structures. optB88-vdW is close kin to rev-vdW-DF2, so their agreement shows little, and RPBE has no dispersion, so it binds large fragments too weakly. A star marks what is adsorbed. Each fragment is alone in its cell on a clean face, where a film that grows is crowded and rough. Energies are electronic, with no zero-point energy unless they say so. The slab is Ru64, with its lowest 32 atoms held, in a cell of 1.02 nm² by 22.5 Å, with a dipole correction. Its k-mesh is 2×2 shifted for structures and 3×3 shifted for energies, which are extrapolated from a Gaussian smearing of 0.2 eV. Each energy had a search for lower electronic states. rev-vdW-DF2's also tested for a magnet, and the other methods have spin only where it found one. Wavenumbers are with the slab held still, so by the reduced mass the stretch of a bond to one of its atoms is too low, by up to about half where that atom is much the lighter. Reactants and products are each at their lowest found, and apart, from runs that aren't among those timed here. Atoms count as bonded within 1.22 times the sum of their covalent radii plus 0.1 Å, and hollows of different stacking aren't told apart.", "search": "The learned potential PET-MAD began 18 scans and 40 guesses with the bonds half made, and refined the lowest, which it also tried at 24 other places. Another learned potential climbed from 32 copies of the lowest tops. DFT tried 4 of the lowest paths, and a lower one may exist. Moves between sites and conformers are taken to be faster than the step. One calculator jumped between all these structures, which is the likely cause of any warning on its trajectory's energy.", "known_errors": ["Against 15 barriers of small molecules on Ru, Rh, Ir and NiAl, derived from measurements (three are those of functionals that match molecular beams, one of them RPBE), the mean absolute error was 0.41 eV (46% of the mean size) in rev-vdW-DF2, 0.50 (55%) in r²SCAN+rVV10, 0.35 (39%) in optB88-vdW and 0.16 (18%) in RPBE. On average rev-vdW-DF2 put the 7 from the gas 0.56 eV (77%) too low, the 5 splittings on the surface 0.29 eV (31%) too low and the 3 recombinations 0.28 eV (22%) too high. In rev-vdW-DF2, 29 differences between them of over 0.2 eV (0.87 on average) were 58% off, and 86% had the right sign. So rev-vdW-DF2 missed our pass mark (0.2 eV and 25%, with differences under 50% off and 85% right in sign). RPBE met it. Trends between faces are barely tested. No measured case had a halogen, a precursor or a large ligand, or was on Mo or a silicide.", "A random 162 steps were searched again on PET-MAD alone, about three times as hard and from another seed. In rev-vdW-DF2 its top was over 0.1 eV lower (about 14% of a typical barrier) in 24, and that much higher in 11. Only 10 of the lower ones were converged saddles that lead to the products, and those were at most 0.5 eV lower.", "As a test of the program alone, VASP made r²SCAN+rVV10 single points on the same structures for 1099 steps of smaller fragments without spin. Its barriers differed from our DFT code's by a mean 0.004 eV (0.6% of their mean size), and by at most 0.03."], "outcome": "The top is a saddle that was converged on DFT's forces, with a negative curvature along its mode. DFT relaxations from its two sides gave the structures before and after it. Those could stop at 0.05 eV/Å, so either may be a shelf and no true minimum.", "top_above_the_reactants_eV": {"rev-vdW-DF2": 0.88, "r²SCAN+rVV10": 0.87, "optB88-vdW": 0.92, "RPBE": 0.91, "range": "0.05 eV, 6% of their mean size (0.05 eV without RPBE)"}, "reaction_energy_eV": {"rev-vdW-DF2": -0.2, "r²SCAN+rVV10": -0.31, "optB88-vdW": -0.18, "RPBE": -0.16, "range": "0.15 eV, 71% of their mean size (0.13 eV without RPBE)", "signs": "agree"}, "rates": {"about": "By transition-state theory, at kT/h over the highest in free energy of the top and the two sides, with no tunnelling, diffusion or count of equivalent paths. Where two fragments meet, a constant is per site, and is to be multiplied by both coverages. The adsorbate's atoms vibrate harmonically on a rigid slab, with imaginary modes and those under 50 cm⁻¹ raised to that, which understates the entropy of what is loosely bound.", "°C": [200, 300, 400], "forward": {"rev-vdW-DF2_zero_point_change_to_the_top_eV": -0.19, "rev-vdW-DF2_prefactor_over_the_top_at_300_°C_per_s": "1.9e+13", "log10_rate_constant_per_s": {"rev-vdW-DF2": [5.8, 7.2, 8.2], "r²SCAN+rVV10": [6.0, 7.3, 8.3], "optB88-vdW": [5.4, 6.8, 7.9], "RPBE": [5.5, 6.9, 7.9], "range": [0.6, 0.5, 0.4], "range_without_RPBE": [0.6, 0.5, 0.4]}}, "backward": {"rev-vdW-DF2_zero_point_change_to_the_top_eV": -0.06, "rev-vdW-DF2_prefactor_over_the_top_at_300_°C_per_s": "1.4e+13", "log10_rate_constant_per_s": {"rev-vdW-DF2": [2.2, 4.2, 5.6], "r²SCAN+rVV10": [1.2, 3.3, 4.8], "optB88-vdW": [2.0, 4.0, 5.4], "RPBE": [2.3, 4.3, 5.6], "range": [1.1, 1.0, 0.8], "range_without_RPBE": [1.0, 0.9, 0.8]}}}, "in_rev-vdW-DF2": {"apart": {"CNH*": "C to 3 Ru; N to 1 Ru", "CN*": "C to 3 Ru; N to 2 Ru", "H*": "H to 3 Ru"}, "along_the_path": {"before": {"eV_against_the_top_on_the_structures_mesh": -0.88, "parting_N2–H3_Å": 1.03, "bonded": "C to 3 Ru; N to 1 Ru"}, "top": {"eV_against_the_top_on_the_structures_mesh": 0.0, "parting_N2–H3_Å": 1.4, "bonded": "C to 3 Ru; N to 2 Ru; H to 1 Ru"}, "after": {"eV_against_the_top_on_the_structures_mesh": -0.8, "parting_N2–H3_Å": 2.52, "bonded": "C to 3 Ru; N to 2 Ru; H to 3 Ru"}}, "at_the_top": {"bonds_to_the_slab_Å": {"C1–Ru(s)": [1.96, 2.18, 2.23], "N2–Ru(s)": [2.42, 2.45], "H3–Ru(s)": [1.85]}, "own_bonds_Å": {"C1–N2": 1.26}, "bader_charge_e": -0.65, "bader_charges_e": {"C1": 0.29, "N2": -1.03, "H3": 0.1}, "work_function_eV": {"clean": 5.3, "with_it": 5.42}, "d_band_centre_of_the_bonded_atoms_when_clean_eV": -1.46, "largest_move_of_a_slab_atom_Å": 0.09, "wavenumbers_cm-1": "1129i 129 207 290 350 437 505 1274 1530", "structure_Å": "C1 0.00 0.00 1.41; N2 -0.94 0.53 2.05; H3 -1.42 1.70 1.46; Ru(s) -1.62 -0.71 0.05; Ru(s) 1.20 -0.73 0.05; Ru(s) -0.21 1.70 0.06"}}, "run_times": ["a search for a fragment's poses with the learned potential PET-MAD (67 atoms): 101 s on 16 vCPUs (AMD EPYC).", "a search for a step's saddles with the learned potential PET-MAD (67 atoms): 776 s on 16 vCPUs (AMD EPYC).", "rev-vdW-DF2 search for a saddle and its ends in our DFT code, with the learned potential PET-MAD choosing the steps, 2 runs (67 atoms): 316 to 647 s each on 16 vCPUs (AMD EPYC).", "rev-vdW-DF2 relaxation of a slab in our DFT code (64 atoms): 29 s on 16 vCPUs (AMD EPYC).", "rev-vdW-DF2 single point on a slab in our DFT code, with a search for lower electronic states, 3 runs (64 to 67 atoms): 16 to 310 s each on 16 vCPUs (AMD EPYC).", "r²SCAN+rVV10 single point on a slab in our DFT code, with a search for lower electronic states, 2 runs (64 to 67 atoms): 104 to 130 s each on 16 vCPUs (AMD EPYC).", "optB88-vdW single point on a slab in our DFT code, with a search for lower electronic states, 2 runs (64 to 67 atoms): 32 to 51 s each on 16 vCPUs (AMD EPYC).", "RPBE single point on a slab in our DFT code, with a search for lower electronic states, 2 runs (64 to 67 atoms): 24 to 37 s each on 16 vCPUs (AMD EPYC).", "searches for saddles and their ends with a learned potential, and not DFT (67 atoms): 12 s on one shared H100.", "rev-vdW-DF2 force constants of an adsorbate by finite differences in our DFT code (67 atoms): 220 s on 16 vCPUs (AMD EPYC)."]}